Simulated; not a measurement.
{"formula": "Ba3PuTi2O9", "space_group": "P-3m1", "property": "Bader charges", "method": {"name": "r²SCAN+U (U = 1 eV on Pu and 1.4 eV on Ti), with Bader's analysis of the density", "program": "our DFT code", "known_error": "In our tests on over 100 crystals, our DFT code's and VASP's mean charges of an element differed by 0.01 e in the median, and by about 0.3 e at most, in perchlorates, where our DFT code's match a calculation with all the electrons."}, "notes": ["A Bader charge is not an oxidation state: in a salt it's usually smaller, and in an alloy it also counts how the atoms share the space.", "Our own script averages the atoms' charges, and gives any maximum of the density on a bond between two like atoms of a non-metal or metalloid to those atoms.", "The values leave out spin–orbit coupling.", "The remaining notes are on the crystal's structure and ground state.", "r²SCAN+U can choose the wrong magnetic order, or give one to a crystal that really has none."], "caution": "The crystal's structure or ground state is in some doubt; see the notes after the results.", "structure": {"cell": {"a": 5.819, "c": 7.216}, "sites": [["Ba", "1a", 0, 0, 0], ["Ba", "2d", "1/3", "2/3", 0.3179], ["Pu", "1b", 0, 0, 0.5], ["Ti", "2d", "1/3", "2/3", 0.8416], ["O", "3e", 0.5, 0, 0], ["O", "6i", 0.1756, 0.8244, 0.6833]], "relaxed_in": "r²SCAN+U (U = 1 eV on Pu and 1.4 eV on Ti)", "starting_structure": "a calculated one from the Alexandria database"}, "values": {"mean_charges_e": {"Ba": 1.58, "Pu": 2.38, "Ti": 2.37, "O": -1.32}, "mean_basin_volumes_Å3": {"Ba": 21.8, "Pu": 15.1, "Ti": 6.9, "O": 13.0}}, "ground_state": {"method": "r²SCAN+U", "program": "our DFT code", "energy_above_hull_meV_per_atom": 16, "magnetic_order": "antiferromagnetic", "kind_of_order_is_decided_in_this_method": false}, "notes_on_the_results": {"notes": ["The remaining notes are on the crystal's structure and ground state.", "The ground state's moments on plutonium are the spins alone, without the orbital moments that spin–orbit coupling brings. The real moments on plutonium, and their order, may be quite different, or they may vanish.", "The magnetic order is undecided, since the lowest states are too close to rank with confidence.", "The gap depends on the order: in r²SCAN+U and on the same k-points, another state, with a net moment of 4.0 μB per formula unit, has a gap that is 0.09 eV narrower."]}, "run_times": {"this_property": ["Our DFT code, r²SCAN+U single point with Bader charges (30 atoms, 144 k-points, spin-polarised): 32 s on 16 vCPUs (AMD EPYC)."]}}